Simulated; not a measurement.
{"about": "The threshold displacement energy is the least kinetic energy that one atom of a crystal has to be given for a defect to be left behind. It decides which ions and electrons damage the crystal in plasma etching, ion implantation and electron microscopy, and it depends strongly on the direction of the kick.", "case": "As, bonded to 4 Ga, in GaAs (zinc blende structure), kicked in one direction (random direction 1, along [−0.2 −1 −0.57], 29° from pointing at a bonded neighbour)", "series": ["Displacing As, bonded to 4 Ga, in GaAs (zinc blende structure), as the kick's direction (indexed in cubic axes) changes", "Displacing an atom X, bonded to 4 A, in crystals AX of the zinc blende structure, with the kick's direction fixed (random direction 1, along [−0.2 −1 −0.57], 29° from pointing at a bonded neighbour), as the crystal changes"], "method": "Born–Oppenheimer molecular dynamics in r²SCAN, in VASP (plane waves to 300 eV, the PAW files Ga, As, one mean-value k-point, no spin, and Gaussian smearing of 0.1 eV), in a cell of 144 atoms at the lattice constants of r²SCAN. One atom of the relaxed crystal is given the kick, and our own velocity Verlet integrator moves the atoms on VASP's forces. Friction on the half of the atoms that lie farthest from the kick stands in for the rest of the crystal. A trajectory ends once every atom is back on a site of its own element, though not necessarily its first one, or once the damage has stopped changing. What is left is then relaxed, and counts as damage if an atom is still out of place and the cell lies over 0.5 eV above the perfect one. The kick is raised in strides of 20%, or more while no atom gets far, and the first stride that leaves damage is halved. Where an atom first went over 1.8 bonds and came back, at under two thirds of the threshold, the kicks 9.5% on either side are tried too.", "limits": "The nuclei are classical and start at rest, with no thermal or zero-point motion, which would blur the threshold. The electrons stay in their lowest state without spin, so excited states and doping play no part. The cell as a whole is neutral, though a vacancy and an interstitial in it can take opposite charges. Damage counts as lasting if it's still there at the end, however small the barrier to its healing, so much of it may not survive at room temperature. A stronger kick doesn't always leave more damage, and a narrow window of damage can be missed between the kicks that were tried, or below them.", "tests_of_the_method": "The cell's size, the friction and the rules for ending a trajectory were tested without DFT, on 180 thresholds in eight classical models of Si, diamond, SiC, GaN, CdTe, quartz and MgO, against longer runs in cells of about 4,000 atoms with no friction, and with the damage relaxed in both. Of the thresholds for any damage, 60% were the same and 86% within 20%, but 8% differed by over a factor of 1.5, and those for a vacancy and an interstitial did about as well. In the same models a search in steps of 9.5% found a lower window of damage in a tenth of the cases, a median 30% lower. The PAW files' errors at short range are from two free atoms' energy in r²SCAN, in VASP at 400 eV, less that with all electrons, in PySCF. Of 24 relaxed vacancy–interstitial pairs that were drawn at random (in Al2O3, AlN, GaAs, Ge, MgO, Si3N4, SiC, SiGe, SiO2), and run for 0.5 ps at about 250 K, 24 lasted. ", "lab_check": "In tetrahedral semiconductors this method passed its check against measurements. It sets r²SCAN's least threshold for a vacancy and an interstitial, over 10 to 16 directions, against one study's least threshold for each atom, as measured by irradiation with electrons: Si in Si, 10.4 against 12.9 eV (−19%, Loferski and Rappaport, Phys. Rev. 111, 432 (1958)); Ge in Ge, 9.52 against 14.5 eV (−34%, Loferski and Rappaport, Phys. Rev. 111, 432 (1958)); C in diamond, 31.1 against 35 eV (−11%, Phys. Rev. B 14, 3690 (1976)); C in SiC (3C), 18 against 21 eV (−14%, Limoge, C. R. Physique 9, 370 (2008)); As in GaAs, 10.4 against 10 eV (+4%, Barry et al., IEEE Trans. Nucl. Sci. 37, 1726 (1990)); P in InP, 10.4 against 8 eV (+30%, Massarani and Bourgoin, Phys. Rev. B 34, 2470 (1986)); Ga in GaN, 23.7 against 19 eV (+25%, IEEE Trans. Nucl. Sci. (2002)). The median error is 19%, against a pass mark of 25%. Of the 13 pairs whose measured values differ by a factor of 1.5 or more, 11 are in the right order, against a mark of 80%, and the error in their log ratios is 32% of those ratios' size, against a mark of 50%. Our rule for an empty site was changed after InP's first results had been seen. That is 7 of the 14 atoms that were planned, and the rest were left out for their cost and their little use in chips. Indium in InP wasn't among them, as its two measurements disagree (3 to 4 eV, and 6.7), but our 10.4 eV is at least 55% over both, and with 6.7 the pairs' order would just miss its mark. Our damage may be among any element and has to last only a picosecond or less, whereas a measurement is put down to one element, and sees only defects that last far longer.", "crystal_in_r²SCAN": {"name": "GaAs (zinc blende structure)", "axes_in_which_directions_are_indexed_Å": {"a": [5.67, 0.0, 0.0], "b": [0.0, 5.67, 0.0], "c": [0.0, 0.0, 5.67]}, "volume_per_atom_Å³": 22.78, "masses_Da": {"Ga": 69.72, "As": 74.92}, "shortest_distance_between_the_supercell's_images_Å": 16.5, "the_struck_atom's_bonds_Å": {"Ga": [2.46, 2.46, 2.46, 2.46]}, "the_struck_atom's_Bader_charge": -0.66, "mean_Bader_charges": {"Ga": 0.66, "As": -0.66}}, "direction": {"name": "random direction 1, along [−0.2 −1 −0.57], 29° from pointing at a bonded neighbour", "unit_vector": [-0.171, -0.856, -0.489], "atoms_near_its_line": [{"element": "Ga", "ahead_Å": 0.28, "aside_Å": 2.44}, {"element": "Ga", "ahead_Å": 2.15, "aside_Å": 1.19}, {"element": "As", "ahead_Å": 3.81, "aside_Å": 1.25}, {"element": "Ga", "ahead_Å": 4.09, "aside_Å": 2.32}]}, "threshold_displacement_energy_in_r²SCAN": {"for_any_lasting_damage": {"eV": 21.6, "between_eV": [20.6, 22.6]}, "for_a_vacancy_and_an_interstitial": {"eV": 23.7, "between_eV": [22.6, 24.8]}, "about": "Each is the middle of the two kicks that it lies between. The second needs an empty site: one that is left over when as many sites as possible are each given an atom of their own, within 0.8 of their shortest bond, or 0.65 for an atom of another element that has a nearer site. The second is usually sought up to three times the first, or 153 eV. The first also counts switched bonds and swapped atoms, if they cost over 0.5 eV. Either counts damage among any of the crystal's elements, and not only the struck one."}, "kicks_tried_in_r²SCAN": [{"kick_eV": 6.91, "outcome": "no damage: the crystal healed", "farthest_move_of_the_struck_atom_Å": 1.26, "most_kinetic_energy_of_another_atom_eV": 2.5, "fs": 262, "steps": 49, "drift_in_energy_as_percent_of_the_kick": -0.1}, {"kick_eV": 8.29, "outcome": "no damage: the crystal healed", "farthest_move_of_the_struck_atom_Å": 1.49, "most_kinetic_energy_of_another_atom_eV": 3.0, "fs": 288, "steps": 57, "drift_in_energy_as_percent_of_the_kick": -0.2}, {"kick_eV": 9.95, "outcome": "no damage: the crystal healed", "farthest_move_of_the_struck_atom_Å": 1.81, "most_kinetic_energy_of_another_atom_eV": 3.5, "fs": 314, "steps": 64, "drift_in_energy_as_percent_of_the_kick": 0.0}, {"kick_eV": 11.9, "outcome": "no damage: the crystal healed", "farthest_move_of_the_struck_atom_Å": 2.21, "most_kinetic_energy_of_another_atom_eV": 4.2, "fs": 366, "steps": 72, "drift_in_energy_as_percent_of_the_kick": 0.0}, {"kick_eV": 14.3, "outcome": "no damage: the crystal healed", "farthest_move_of_the_struck_atom_Å": 2.57, "most_kinetic_energy_of_another_atom_eV": 4.9, "fs": 415, "steps": 83, "drift_in_energy_as_percent_of_the_kick": 0.1}, {"kick_eV": 17.2, "outcome": "no damage: the crystal healed", "farthest_move_of_the_struck_atom_Å": 2.83, "most_kinetic_energy_of_another_atom_eV": 5.8, "fs": 633, "steps": 121, "drift_in_energy_as_percent_of_the_kick": 0.3}, {"kick_eV": 20.6, "outcome": "no damage: the crystal healed", "farthest_move_of_the_struck_atom_Å": 3.5, "most_kinetic_energy_of_another_atom_eV": 6.7, "fs": 894, "steps": 148, "drift_in_energy_as_percent_of_the_kick": 0.5}, {"kick_eV": 22.6, "outcome": "damage with no empty site (atoms on another element's site: 1 As and 1 Ga)", "farthest_move_of_the_struck_atom_Å": 3.44, "most_kinetic_energy_of_another_atom_eV": 7.3, "stored_energy_eV": 2.65, "fs": 1226, "steps": 199, "drift_in_energy_as_percent_of_the_kick": 0.8}, {"kick_eV": 24.8, "outcome": "damage (empty sites: 1 Ga; atoms between sites or sharing one: 1 Ga)", "farthest_move_of_the_struck_atom_Å": 3.36, "most_kinetic_energy_of_another_atom_eV": 7.8, "stored_energy_eV": 5.3, "fs": 981, "steps": 162, "drift_in_energy_as_percent_of_the_kick": 0.3}], "course_of_the_weakest_damaging_kick_in_r²SCAN": {"kick_eV": 22.6, "columns": ["fs", "the struck atom's distance from its site, Å", "its kinetic energy, eV", "the cell's potential energy, eV"], "rows": [[5.76, 0.44, 21.3, 1.29], [8.83, 0.66, 19.29, 3.21], [12.08, 0.88, 16.17, 5.95], [17.65, 1.2, 11.2, 8.37], [26.4, 1.6, 9.58, 5.7], [40.6, 2.19, 7.41, 8.37], [59.73, 2.85, 3.06, 11.97], [89.58, 3.08, 0.03, 14.39], [133.91, 3.08, 0.02, 17.11], [201.41, 3.23, 0.28, 17.92], [306.41, 3.38, 0.23, 16.61], [454.83, 2.6, 0.03, 14.5], [679.65, 2.08, 0.07, 11.26], [1012.28, 2.5, 0.39, 9.19]], "highest_potential_energy": {"eV": 18.44, "as_percent_of_the_kick": 82, "fs": 178.9, "the_struck_atom's_distance_from_its_site_Å": 3.16}, "most_kinetic_energy_of_another_atom": {"element": "Ga", "eV": 7.28, "fs": 28.7}, "closest_approaches_Å": {"As–As": 2.02, "As–Ga": 1.72, "Ga–Ga": 2.12}, "error_of_the_PAW_files_for_two_free_atoms_that_close_as_percent_of_the_kick": {"As–As": -0.1, "As–Ga": 0.5, "Ga–Ga": 0.0}}, "what_it_leaves_in_r²SCAN": {"kick_eV": 22.6, "the_struck_atom_ends": "on a site of Ga, 2.4 Å from its start", "empty_sites": [], "atoms_out_of_place": 2, "those_atoms": [{"atom": "another Ga (number 0)", "moved_Å": 2.56, "nearest_site": "As", "from_that_site_Å": 0.11, "neighbours_Å": [["Ga", 2.38], ["Ga", 2.38], ["Ga", 2.38], ["As", 2.49]]}, {"atom": "the struck As (number 1)", "moved_Å": 2.38, "nearest_site": "Ga", "from_that_site_Å": 0.07, "neighbours_Å": [["As", 2.49], ["As", 2.49], ["As", 2.49], ["Ga", 2.49]]}], "atoms_that_took_a_like_atom's_site": 0, "stored_energy_eV": 2.65, "stored_as_percent_of_the_kick": 12}, "what_the_weakest_kick_that_empties_a_site_leaves_in_r²SCAN": {"kick_eV": 24.8, "the_struck_atom_ends": "on its own site, 0.3 Å from its start", "empty_sites": [{"element": "Ga", "from_the_struck_atom's_site_Å": 2.46}], "atoms_out_of_place": 1, "those_atoms": [{"atom": "another Ga (number 0)", "moved_Å": 4.75, "nearest_site": "As", "from_that_site_Å": 2.4, "from_the_nearest_empty_site_or_its_periodic_image_Å": 4.75, "neighbours_Å": [["As", 2.47], ["As", 2.47], ["As", 2.47], ["As", 2.55], ["Ga", 2.99], ["Ga", 3.0], ["Ga", 3.01], ["Ga", 3.03]]}], "atoms_that_took_a_like_atom's_site": 0, "stored_energy_eV": 5.3, "stored_as_percent_of_the_kick": 21}, "energies_by_method": {"about": "Single points in VASP, without spin, on the r²SCAN structures from the kick of 22.6 eV, each less the perfect cell's energy in the same method. They show how far the methods agree on the energies behind the threshold, and aren't thresholds themselves.", "potential_energy_of_its_highest_frame": {"r²SCAN": {"eV": 18.44}, "PBEsol": {"eV": 15.97, "percent_over_r²SCAN": -13.4}, "RPBE": {"eV": 16.52, "percent_over_r²SCAN": -10.4}, "HSE06": {"eV": 18.9, "percent_over_r²SCAN": 2.5}, "with_other_settings": {"r²SCAN on four k-points": {"eV": 18.34, "percent_over_r²SCAN": -0.5}}, "the_methods_agree_on_its_sign": true}, "energy_stored_in_the_relaxed_damage": {"r²SCAN": {"eV": 2.65}, "PBEsol": {"eV": 2.29, "percent_over_r²SCAN": -13.6}, "RPBE": {"eV": 2.4, "percent_over_r²SCAN": -9.5}, "HSE06": {"eV": 2.72, "percent_over_r²SCAN": 2.5}, "with_other_settings": {"r²SCAN on four k-points": {"eV": 2.67, "percent_over_r²SCAN": 0.6}}, "the_methods_agree_on_its_sign": true}, "spin": "In r²SCAN, a start from parallel moments on the atoms around the damage finds no lower state with spin."}, "projectiles_from_r²SCAN's_threshold_for_any_damage": {"about": "The least energy with which each could hand a free atom of this element 21.6 eV, in one head-on collision. These aren't a real ion's thresholds: it loses energy on its way in and pushes on several atoms at once, but in a compound can hand on more by way of another element's atom.", "ions_eV": {"H": 412.0, "He": 112.0, "B": 49.0, "F": 33.5, "Ar": 23.8, "As": 21.6, "Xe": 23.3}, "electron_keV": 496.0}, "structures": {"about": "Lengths are in Å, positions are Cartesian, and atoms are counted from 0.", "primitive_cell": {"symbols": ["Ga", "As"], "cell": [[0.0, 2.8349, 2.8349], [2.8349, 0.0, 2.8349], [2.8349, 2.8349, 0.0]], "positions": [[0.0, 0.0, 0.0], [1.4174, 1.4174, 1.4174]]}, "struck_atom_of_the_primitive_cell": 1, "supercell_in_primitive_vectors": [[-5, 2, 2], [-2, 5, -1], [2, 1, -5]], "struck_atom_of_the_supercell": {"number": 1, "starts_at": [15.592, -9.922, -1.417]}, "supercell_after_the_kick_of_22.6_eV": {"symbols": ["Ga", "As", "Ga", "As", "Ga", "As", "Ga", "As", "Ga", "As", "Ga", "As", "Ga", "As", "Ga", "As", "Ga", "As", "Ga", "As", "Ga", "As", "Ga", "As", "Ga", "As", "Ga", "As", "Ga", "As", "Ga", "As", "Ga", "As", "Ga", "As", "Ga", "As", "Ga", "As", "Ga", "As", "Ga", "As", "Ga", "As", "Ga", "As", "Ga", "As", "Ga", "As", "Ga", "As", "Ga", "As", "Ga", "As", "Ga", "As", "Ga", "As", "Ga", "As", "Ga", "As", "Ga", "As", "Ga", "As", "Ga", "As", "Ga", "As", "Ga", "As", "Ga", "As", "Ga", "As", "Ga", "As", "Ga", "As", "Ga", "As", "Ga", "As", "Ga", "As", "Ga", "As", "Ga", "As", "Ga", "As", "Ga", "As", "Ga", "As", "Ga", "As", "Ga", "As", "Ga", "As", "Ga", "As", "Ga", "As", "Ga", "As", "Ga", "As", "Ga", "As", "Ga", "As", "Ga", "As", "Ga", "As", "Ga", "As", "Ga", "As", "Ga", "As", "Ga", "As", "Ga", "As", "Ga", "As", "Ga", "As", "Ga", "As", "Ga", "As", "Ga", "As", "Ga", "As"], "cell": [[11.3395, -8.5046, -8.5046], [11.3395, -8.5046, 8.5046], [-11.3395, -8.5046, 8.5046]], "positions": [[15.65, -9.86, -1.36], [14.22, -11.3, -2.79], [14.23, -14.17, 0.03], [15.62, -12.77, 1.45], [14.18, -17.0, 2.83], [15.59, -15.6, 4.27], [17.01, -14.19, 2.86], [18.44, -12.76, 4.25], [14.17, -19.84, 5.67], [15.59, -18.42, 7.09], [8.51, -8.51, -5.66], [9.94, -7.1, -4.25], [8.5, -11.34, -2.83], [9.92, -9.92, -1.41], [11.35, -8.48, -2.78], [12.74, -7.05, -1.39], [8.51, -14.17, 0.0], [9.94, -12.76, 1.41], [11.35, -11.29, 0.03], [12.74, -9.89, 1.45], [8.53, -17.01, 2.82], [9.93, -15.59, 4.25], [11.35, -14.17, 2.84], [12.76, -12.75, 4.26], [14.17, -11.34, 2.83], [15.6, -9.92, 4.24], [8.5, -19.85, 5.67], [9.92, -18.43, 7.09], [11.33, -17.01, 5.67], [12.75, -15.59, 7.09], [14.17, -14.18, 5.67], [15.6, -12.76, 7.08], [8.53, -22.7, 8.51], [9.93, -21.26, 9.93], [5.67, -8.51, -2.83], [7.09, -7.09, -1.42], [2.84, -14.18, 0.0], [4.25, -12.74, 1.41], [5.67, -11.33, 0.0], [7.09, -9.92, 1.42], [8.5, -8.49, 0.01], [9.92, -7.08, 1.43], [2.89, -16.98, 2.84], [4.28, -15.56, 4.24], [5.67, -14.15, 2.82], [7.1, -12.76, 4.24], [8.51, -11.33, 2.83], [9.9, -9.91, 4.27], [11.32, -8.5, 2.86], [12.76, -7.08, 4.25], [5.63, -17.05, 5.66], [7.08, -15.6, 7.06], [8.5, -14.18, 5.68], [9.92, -12.75, 7.09], [11.34, -11.34, 5.67], [12.77, -9.92, 7.08], [5.63, -19.85, 8.46], [7.08, -18.45, 9.91], [8.48, -17.02, 8.5], [9.91, -15.6, 9.92], [-0.01, -11.34, 0.0], [1.41, -9.92, 1.42], [2.83, -8.5, 0.01], [4.26, -7.08, 1.42], [5.68, -5.67, 0.0], [7.07, -4.25, 1.43], [0.01, -14.17, 2.84], [1.42, -12.75, 4.26], [2.83, -11.34, 2.84], [4.26, -9.93, 4.25], [5.67, -8.51, 2.84], [7.07, -7.07, 4.26], [2.83, -14.18, 5.67], [4.26, -12.77, 7.09], [5.68, -11.35, 5.67], [7.08, -9.93, 7.1], [8.49, -8.5, 5.69], [9.94, -7.1, 7.09], [2.82, -17.05, 8.47], [4.23, -15.6, 9.91], [5.67, -14.2, 8.5], [7.08, -12.76, 9.92], [8.5, -11.35, 8.51], [9.93, -9.92, 9.93], [5.67, -17.01, 11.31], [7.08, -15.6, 12.75], [-0.01, -5.68, -0.01], [1.42, -4.26, 1.4], [2.85, -2.83, -0.01], [4.26, -1.41, 1.41], [-2.84, -11.33, 2.83], [-1.42, -9.92, 4.26], [-0.02, -8.51, 2.83], [1.42, -7.11, 4.25], [2.8, -5.69, 2.81], [4.24, -4.26, 4.24], [-2.82, -14.18, 5.68], [-1.44, -12.74, 7.1], [0.0, -11.34, 5.68], [1.43, -9.93, 7.09], [2.84, -8.52, 5.67], [4.26, -7.1, 7.09], [5.69, -5.66, 5.73], [7.12, -4.27, 7.12], [-0.02, -14.15, 8.51], [1.42, -12.76, 9.93], [2.85, -11.35, 8.5], [4.25, -9.92, 9.93], [5.68, -8.51, 8.52], [7.09, -7.09, 9.93], [2.85, -14.18, 11.34], [4.25, -12.75, 12.76], [5.67, -11.34, 11.34], [7.09, -9.92, 12.76], [2.84, -17.01, 14.17], [4.25, -15.59, 15.59], [0.02, -0.01, 0.0], [1.42, 1.41, 1.43], [-2.85, -5.68, 2.82], [-1.44, -4.26, 4.25], [-0.02, -2.88, 2.81], [1.41, -1.43, 4.24], [-5.66, -11.34, 5.66], [-4.26, -9.91, 7.08], [-2.84, -8.5, 5.66], [-1.41, -7.08, 7.09], [-0.02, -5.69, 5.63], [1.41, -4.27, 7.07], [-2.85, -11.32, 8.51], [-1.4, -9.92, 9.91], [0.02, -8.51, 8.49], [1.42, -7.07, 9.91], [-2.83, -14.17, 11.35], [-1.41, -12.76, 12.76], [0.01, -11.34, 11.34], [1.42, -9.92, 12.76], [0.01, -14.18, 14.17], [1.42, -12.76, 15.6], [-5.67, -5.67, 5.67], [-4.25, -4.25, 7.09], [-5.66, -8.49, 8.5], [-4.24, -7.08, 9.92], [-5.65, -11.28, 11.35], [-4.21, -9.89, 12.74]]}}, "run_times": ["r²SCAN relaxation of the crystal's own cell in VASP (2 atoms): 49 s on 16 vCPUs (AMD EPYC).", "r²SCAN relaxation in VASP (144 atoms): 254 s on 32 vCPUs (Intel Xeon).", "a leg of a r²SCAN trajectory in VASP, 15 runs (144 atoms): 632 to 3,696 s each on 32 vCPUs (AMD EPYC, Intel Xeon).", "r²SCAN relaxation after a trajectory, in VASP, 2 runs (144 atoms): 394 to 1,716 s each on 32 vCPUs (AMD EPYC, Intel Xeon).", "single points in VASP (r²SCAN, PBEsol, RPBE), 3 runs (144 atoms): 197 to 275 s each on 32 vCPUs (AMD EPYC, Intel Xeon).", "single point in VASP (r²SCAN), 4 runs (144 atoms): 204 to 268 s each on 32 vCPUs (AMD EPYC).", "single points in VASP (r²SCAN, HSE06), 3 runs (144 atoms): 1,364 to 1,486 s each on 32 vCPUs (AMD EPYC).", "r²SCAN single point in VASP, with Bader's charges by critic2 (144 atoms): 173 s on 32 vCPUs (AMD EPYC)."]}